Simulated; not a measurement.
{"formula": "SrZrO3", "space_group": "P4mm", "property": "electric field gradients and quadrupole couplings", "method": {"name": "r²SCAN", "program": "dft", "known_error": "In our tests on 74 crystals, 83 quadrupole couplings of various elements lay typically 10% from the measured ones, and within 25% four times in five, though small ones can be far off."}, "notes": ["The gradients are for atoms at rest. Vzz is the tensor's principal value of largest size. A coupling is the size of eQVzz/h, for the isotope's tabulated quadrupole moment Q (Stone, IAEA, INDC(NDS)-0833, 2021). A site's number counts its element's sites in the structure's order.", "The remaining notes are on the crystal's structure and ground state.", "The gap in r²SCAN is typically 20 to 30% too narrow, by our tests."], "structure": {"cell": {"a": 4.138, "c": 4.184}, "sites": [["Sr", "1a", 0, 0, 0], ["Zr", "1b", 0.5, 0.5, 0.4603], ["O", "1b", 0.5, 0.5, 0.9435], ["O", "2c", 0.5, 0, 0.4211]], "relaxed_in": "r²SCAN", "starting_structure": "a calculated one from the Materials Project"}, "values": {"sites": {"Sr": {"Vzz_1e21_V_per_m2": 1.28, "asymmetry": 0.0, "isotope": "87Sr", "quadrupole_coupling_size_MHz": 9.42, "highest_NQR_line_MHz": 1.57}, "Zr": {"Vzz_1e21_V_per_m2": 0.62, "asymmetry": 0.0, "isotope": "91Zr", "quadrupole_coupling_size_MHz": 2.62, "highest_NQR_line_MHz": 0.786}, "O1": {"Vzz_1e21_V_per_m2": -2.12, "asymmetry": 0.0, "Vzz_axis": "along c (towards a neighbouring Zr)", "isotope": "17O", "quadrupole_coupling_size_MHz": 1.31, "highest_NQR_line_MHz": 0.394}, "O2": {"Vzz_1e21_V_per_m2": -1.8, "asymmetry": 0.18, "Vzz_axis": "at right angles to c (towards a neighbouring Zr)", "isotope": "17O", "quadrupole_coupling_size_MHz": 1.11, "highest_NQR_line_MHz": 0.332}}}, "measured": ["Measured on SrZrO3 (Pnma): field gradient asymmetry 0.62 (for Sr, by nuclear magnetic resonance).", "Measured on SrZrO3 (Pnma): quadrupole coupling 31.2 MHz (for Sr, for ⁸⁷Sr, by nuclear magnetic resonance)."], "ground_state": {"method": "r²SCAN", "program": "dft", "energy_above_hull_meV_per_atom": 49, "magnetic_order": "none"}, "notes_on_the_results": {"notes": ["By Löwdin's projections, O1's p orbital along the axis of Vzz holds 1.66 electrons, and the two across it 1.67 each on average; O2's p orbital along the axis of Vzz holds 1.66 electrons, and the two across it 1.68 each on average. These counts move charge from anions to cations, so they compare only between sites with like neighbours, and to about 0.03 electron. In our tests an imbalance of under 0.2 electron followed the gradient poorly.", "The remaining notes are on the crystal's structure and ground state.", "The crystal lies 49 meV per atom above another structure of this formula, a measured one (COD 1528398) in space group Pnma."]}, "run_times": {"this_property": ["r²SCAN single point with electric field gradients (5 atoms, 588 k-points): 6 s on 4 vCPUs (AMD EPYC).", "r²SCAN single point (5 atoms, 588 k-points): 7 s on 4 vCPUs (AMD EPYC).", "Together these used 52 vCPU-seconds."]}}